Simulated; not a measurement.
{"formula": "NiV2O6·4H2O", "space_group": "C2/c", "property": "magnetic ground state among collinear orders", "method": {"name": "r²SCAN+U (U = 2.4 eV on Ni and 1 eV on V)", "program": "dft", "known_error": "On oxides and halides with a U in our tests, it told rightly whether a magnet has a net moment or is an antiferromagnet in 158 of 184, missed measured ordered moments by 0.3 μB on average, and gave an order to 10 of 11 that really have none. Its competing phases and elements may have used any of our builds. Put on one zero, their energies agreed within 0.13 meV per atom in nine of ten, but about one magnetic run in fifty ended in another state."}, "notes": ["The moments are spins alone, and a site's is that within a sphere whose radius is about 0.4 of its atom's shortest bond.", "In our tests on oxides of divalent Mn or Ni, the gap in r²SCAN with a U was mostly too narrow, by up to 1.8 eV."], "caution": "Some of these results are doubtful; see the notes after them.", "structure": {"cell": {"a": 13.422, "b": 9.599, "c": 6.849, "beta": 112.04}, "sites": [["Ni", "4c", 0.25, 0.25, 0], ["V", "8f", 0.1046, 0.0315, 0.1941], ["O", "8f", 0.059, 0.0477, 0.4257], ["O", "8f", 0.1153, 0.3337, 0.7884], ["O", "8f", 0.1269, 0.3954, 0.4157], ["O", "8f", 0.1563, 0.1833, 0.1704], ["O", "8f", 0.2083, 0.0714, 0.8234], ["H", "8f", 0.1018, 0.4296, 0.8197], ["H", "8f", 0.1131, 0.3376, 0.6433], ["H", "8f", 0.1345, 0.326, 0.3177], ["H", "8f", 0.199, 0.43, 0.4939]], "relaxed_in": "r²SCAN+U (U = 2.4 eV on Ni and 1 eV on V)", "starting_structure": "a calculated one from the Materials Project"}, "values": {"magnetic_order": "antiferromagnetic", "kind_of_order_is_decided_in_this_method": false, "net_moment_μB_per_formula_unit": 0.0, "site_moments_μB": {"Ni": [1.71, -1.71]}, "list_of_orders": [{"order": "spins opposed in all of the Ni–Ni pairs at 5.90 Å, none at 6.29 Å and none at 6.85 Å", "energy_meV_per_magnetic_atom": -0.5}, {"order": "the ground state's order (spins opposed in all of the Ni–Ni pairs at 5.90 Å, all at 6.29 Å and none at 6.85 Å)", "energy_meV_per_magnetic_atom": -0.4}, {"order": "spins opposed in half of the Ni–Ni pairs at 5.90 Å, none at 6.29 Å and all at 6.85 Å", "energy_meV_per_magnetic_atom": -0.2}, {"order": "spins opposed in half of the Ni–Ni pairs at 5.90 Å, half at 6.29 Å and none at 6.85 Å", "energy_meV_per_magnetic_atom": -0.2}, {"order": "parallel spins", "energy_meV_per_magnetic_atom": 0}]}, "ground_state": {"method": "r²SCAN+U", "program": "dft", "energy_above_hull_meV_per_atom": 15}, "notes_on_the_results": {"notes": ["By their coarse meshes of k-points, the list's energies can be several meV off.", "The lowest orders that were compared lie within 1 meV per magnetic atom of each other, so in this method the crystal would order only below about 10 K, if at all, unless other pairs of spins couple more strongly.", "In a separate calculation of its elastic constants at 0 K, a strain lowered the structure's energy, so it came out mechanically unstable. These values are for it undistorted.", "The magnetic order is undecided, since the lowest states are too close to rank with confidence. One of them has a net moment of 2.0 μB per formula unit, and the values are for another. Spins are opposed in all of the Ni–Ni pairs at 5.90 Å and in all at 6.29 Å. The spins form alternating (110) layers, 3.8 Å apart.", "This is the lowest state found from nine collinear starts. The list's distances and energies, per Ni, are from rougher runs with fewer k-points, on the structure relaxed from parallel spins. With the full k-points, and relaxed only where that promised a gain, this state lies 0.4 meV per Ni below parallel spins. Relaxing this order promised next to no gain, so its structure is the one to which the parallel start relaxed. The order that is lowest in the list has no final run to set against this one, so the pattern of the opposed spins is in doubt. The gap depends on the order: in r²SCAN+U and on the same k-points, another state, with a net moment of 2.0 μB per formula unit, has a gap that is 0.10 eV narrower. The list leaves out further states, from −0.2 up."]}}